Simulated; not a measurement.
{"formula": "Ga5P3Se3", "space_group": "Pmm2", "property": "Pockels effect", "method": {"name": "r²SCAN perturbation theory for χ⁽²⁾, the Raman tensors, the Born charges and the vibrations at Γ, in a clamped cell at 0 K and at low optical frequency", "program": "The DFT code, with our own scripts for combining those by Veithen, Gonze and Ghosez's formula", "known_error": "In our tests on three crystals whose gaps in r²SCAN are under 1.5 eV, CdSe's r was 0.9 times the measured one, GaAs's 1.4 times, and CuCl's had the wrong sign."}, "notes": ["r is in Voigt's notation, with x, y and z along a, b and c. Symmetry gives the entries that aren't listed, and all change sign in the inverted crystal.", "Each largest value is over all polarisations of the light and directions of the field. The field's sense, which isn't given, is the one that makes r positive, and its parts' signs follow that.", "A field E changes the refractive index n by −n³rE/2."], "values": {"largest_r_pm_per_V": 3.03, "largest_n3r_pm_per_V": 70.8, "largest_n3r_over_the_permittivity_along_the_field_pm_per_V": 6.31, "of_the_largest_r": {"light_polarised": "at θ = 52° from z and φ = 0° from x", "field": "at θ = 53° from z and φ = 0° from x", "electrons_part_pm_per_V": 3.15, "ions_part_pm_per_V": -0.12, "clamped_permittivity_along_the_field": 11.4, "vibrations_that_give_most": [{"frequency_cm-1": 50, "part_pm_per_V": 0.34, "kinetic_energy": "89% on Se"}, {"frequency_cm-1": 203, "part_pm_per_V": -0.29, "kinetic_energy": "54% on Se and 45% on Ga"}, {"frequency_cm-1": 190, "part_pm_per_V": -0.17, "kinetic_energy": "45% on Se, 43% on Ga and 12% on P"}]}, "of_the_largest_n3r_over_the_permittivity": {"light_polarised": "at θ = 55° from z and φ = 0° from x", "field": "at θ = 42° from z and φ = 0° from x", "refractive_index": 2.861, "r_pm_per_V": 2.99, "electrons_part_pm_per_V": 3.1, "ions_part_pm_per_V": -0.12, "clamped_permittivity_along_the_field": 11.1, "vibrations_that_give_most": [{"frequency_cm-1": 50, "part_pm_per_V": 0.28, "kinetic_energy": "89% on Se"}, {"frequency_cm-1": 203, "part_pm_per_V": -0.24, "kinetic_energy": "54% on Se and 45% on Ga"}]}, "r_pm_per_V": {"r51": 2.48, "r13": 2.46, "r42": -2.02, "r23": -1.97, "r33": 0.8}, "electrons_parts_pm_per_V": {"r51": 2.62, "r13": 2.61, "r42": -2.59, "r23": -2.58, "r33": 0.6}, "ions_parts_pm_per_V": {"r51": -0.14, "r13": -0.15, "r42": 0.57, "r23": 0.61, "r33": 0.2}, "refractive_indices_for_light_polarised": {"along a": 2.864, "along b": 2.862, "along c": 2.856}}, "structure": {"cell": {"a": 3.86, "b": 11.578, "c": 5.509}, "sites": [["Ga", "1a", 0, 0, 0], ["Ga", "2g", 0, 0.3365, 0.0084], ["Ga", "2h", 0.5, 0.1632, 0.4969], ["P", "1c", 0.5, 0, 0.7516], ["P", "2g", 0, 0.1667, 0.2493], ["Se", "1b", 0, 0.5, 0.2591], ["Se", "2h", 0.5, 0.3412, 0.7306]], "relaxed_in": "r²SCAN", "starting_structure": "a calculated one, made by putting other elements into a structure from the Materials Project or the Crystallography Open Database and relaxing it with the learned potential PET-OMat"}, "ground_state": {"method": "r²SCAN", "program": "dft", "energy_above_hull_meV_per_atom": 6, "magnetic_order": "none"}, "notes_on_the_results": {"notes": ["The electrons' response keeps r²SCAN's own gap, which is about 1.1 eV on its k-mesh, though a mesh can miss the band edges. The cell is clamped, as above its acoustic resonances, so the part that a piezoelectric strain adds is left out.", "The product n³r is largest for about the same light and field as r.", "The remaining notes are on the crystal's structure and ground state.", "At its size, the gap in r²SCAN is typically 20 to 40% too narrow, by our tests, and can be under half the real one."]}, "run_times": {"this_property": ["r²SCAN DFPT Raman tensors and χ⁽²⁾ with their ground state (11 atoms, 48 k-points, 700-point k-mesh for the density and further k-points of its own for the field's response): 6.5 min on 16 vCPUs (AMD EPYC).", "r²SCAN DFPT Γ-point phonons, permittivity and Born charges with their ground state (11 atoms, 100 k-points, 384-point k-mesh for the density and further k-points of its own for the field's response): 87 s on 16 vCPUs (AMD EPYC).", "Together these used 2.1 vCPU-hours."]}}